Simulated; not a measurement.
{"formula": "Rb2AgBrF8", "space_group": "Immm", "property": "Bader charges", "method": {"name": "r²SCAN, with Bader's analysis of the density", "program": "our DFT code", "known_error": "In our tests on over 100 crystals, our DFT code's and VASP's mean charges of an element differed by 0.01 e in the median, and by about 0.3 e at most, in perchlorates, where our DFT code's match a calculation with all the electrons."}, "notes": ["A Bader charge is not an oxidation state: in a salt it's usually smaller, and in an alloy it also counts how the atoms share the space.", "Our own script averages the atoms' charges, and gives any maximum of the density on a bond between two like atoms of a non-metal or metalloid to those atoms.", "The remaining notes are on the crystal's structure and ground state.", "r²SCAN puts Cu's and Ag's filled d levels too high, so such a compound's gap is typically 1 to 2 eV too narrow, and can close."], "structure": {"cell": {"a": 5.088, "b": 6.447, "c": 12.172}, "sites": [["Rb", "4i", 0, 0, 0.2186], ["Ag", "2b", 0, 0.5, 0.5], ["Br", "2d", 0.5, 0, 0.5], ["F", "4g", 0, 0.2024, 0], ["F", "4j", 0.5, 0, 0.3423], ["F", "8l", 0, 0.2961, 0.3846]], "relaxed_in": "r²SCAN", "starting_structure": "a calculated one, made by putting other elements into a structure from the Materials Project or the Crystallography Open Database and relaxing it with the learned potential PET-OMat"}, "values": {"mean_charges_e": {"Rb": 0.93, "Ag": 1.52, "Br": 1.53, "F": -0.61}, "mean_basin_volumes_Å3": {"Rb": 24.8, "Ag": 13.5, "Br": 18.7, "F": 14.7}}, "ground_state": {"method": "r²SCAN", "program": "our DFT code", "energy_above_hull_meV_per_atom": 2, "magnetic_order": "none"}, "run_times": {"this_property": ["Our DFT code, r²SCAN single point with Bader charges (12 atoms, 240 k-points): 35 s on 4 vCPUs (Intel Xeon)."]}}